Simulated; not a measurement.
{"series": "elimination from an adsorbed fragment, as the reaction changes (crystal: Si; face: (001)-2×1; cover of the other sites: none; top layers: with its top layer of Ge; bridging neighbouring atoms of two dimers in one row (Ge and Ge))", "what_changes": "the reaction", "about": "These values are gathered from the members' own records, and the series may have further members that aren't given here. A pair of members is compared in the methods that have both. The methods disagree on it if two put it in opposite orders, each by more than any stated margin, and it's otherwise too close to tell if one is within that margin. Signs are counted likewise. A percentage is null where the mean size is within the margin. Agreement between methods doesn't show that they're right.", "quantities": [{"quantity": "the barrier from the lowest earlier minimum on the surface to the saddle, in eV", "methods_and_checks": ["Plane-wave PAW DFT on slabs in the DFT code, with no zero-point terms. A learned potential proposed the structures, r²SCAN+rVV10 converged them, and any other method is a single point on those. This sort of step hasn't been checked against measurements. Where 17 of our saddles' energies from the gas were set against experiments, mostly for small molecules on silicon and metals, r²SCAN+rVV10 was off by 0.38 eV on average (70% of their mean size), and too low in 16. On the same structures the error was 0.30 eV (55%) in rev-vdW-DF2, 0.28 eV (51%) in RPBE. RPBE has no dispersion term, so can put a state that dispersion binds, as it does a large adsorbed molecule, far too high. The methods' agreement is therefore also counted without it."], "members": [{"member": "GeH₂* → Ge* + H₂(g)", "note": "Its own record lists a doubt.", "r²SCAN+rVV10": 1.41, "HSE06-D3(BJ)": 1.41, "rev-vdW-DF2": 1.21, "RPBE": 1.25}, {"member": "SiHCl* → Si* + HCl(g)", "note": "Only a part of the step has a saddle."}, {"member": "SiH₂* → Si* + H₂(g)", "note": "Its own record lists a doubt.", "r²SCAN+rVV10": 1.96, "HSE06-D3(BJ)": 1.99, "rev-vdW-DF2": 1.83, "RPBE": 1.84}, {"member": "SnH₂* → Sn* + H₂(g)", "note": "Its own record says why its value may be off, so it's left out here."}], "agreement": {"margin": 0.03, "all methods but RPBE": {"on_each_member's_sign": {"agree": 2, "disagree": 0}, "on_each_pair's_order": {"agree": 1, "disagree": 0}}, "all methods": {"on_each_member's_sign": {"agree": 2, "disagree": 0}, "on_each_pair's_order": {"agree": 1, "disagree": 0}}, "HSE06-D3(BJ) against r²SCAN+rVV10": {"on_each_member's_sign": {"agree": 2, "disagree": 0}, "on_each_pair's_order": {"agree": 1, "disagree": 0}, "mean_difference": 0.015, "mean_absolute_difference_as_percent_of_the_mean_size": 0.9, "mean_absolute_difference_in_changes_between_members_as_percent_of_their_mean_size": 5.5}, "rev-vdW-DF2 against r²SCAN+rVV10": {"on_each_member's_sign": {"agree": 2, "disagree": 0}, "on_each_pair's_order": {"agree": 1, "disagree": 0}, "mean_difference": -0.165, "mean_absolute_difference_as_percent_of_the_mean_size": 9.8, "mean_absolute_difference_in_changes_between_members_as_percent_of_their_mean_size": 12.7}, "RPBE against r²SCAN+rVV10": {"on_each_member's_sign": {"agree": 2, "disagree": 0}, "on_each_pair's_order": {"agree": 1, "disagree": 0}, "mean_difference": -0.14, "mean_absolute_difference_as_percent_of_the_mean_size": 8.3, "mean_absolute_difference_in_changes_between_members_as_percent_of_their_mean_size": 7.3}}}, {"quantity": "the largest rise on the whole way from the reactants to the products, any desorption included, in eV", "methods_and_checks": ["Plane-wave PAW DFT on slabs in the DFT code, with no zero-point terms. A learned potential proposed the structures, r²SCAN+rVV10 converged them, and any other method is a single point on those. This sort of step hasn't been checked against measurements. Where 17 of our saddles' energies from the gas were set against experiments, mostly for small molecules on silicon and metals, r²SCAN+rVV10 was off by 0.38 eV on average (70% of their mean size), and too low in 16. On the same structures the error was 0.30 eV (55%) in rev-vdW-DF2, 0.28 eV (51%) in RPBE. RPBE has no dispersion term, so can put a state that dispersion binds, as it does a large adsorbed molecule, far too high. The methods' agreement is therefore also counted without it."], "members": [{"member": "GeH₂* → Ge* + H₂(g)", "note": "Its own record lists a doubt.", "r²SCAN+rVV10": 1.41, "HSE06-D3(BJ)": 1.41, "rev-vdW-DF2": 1.21, "RPBE": 1.25}, {"member": "SiHCl* → Si* + HCl(g)", "note": "Its own record lists a doubt.", "r²SCAN+rVV10": 2.04, "HSE06-D3(BJ)": 2.0, "rev-vdW-DF2": 1.79, "RPBE": 1.59}, {"member": "SiH₂* → Si* + H₂(g)", "note": "Its own record lists a doubt.", "r²SCAN+rVV10": 1.96, "HSE06-D3(BJ)": 1.99, "rev-vdW-DF2": 1.83, "RPBE": 1.84}, {"member": "SnH₂* → Sn* + H₂(g)", "note": "Its own record says why its value may be off, so it's left out here."}], "agreement": {"margin": 0.03, "all methods but RPBE": {"on_each_member's_sign": {"agree": 3, "disagree": 0}, "on_each_pair's_order": {"agree": 2, "disagree": 1}}, "all methods": {"on_each_member's_sign": {"agree": 3, "disagree": 0}, "on_each_pair's_order": {"agree": 2, "disagree": 1}}, "HSE06-D3(BJ) against r²SCAN+rVV10": {"on_each_member's_sign": {"agree": 3, "disagree": 0}, "on_each_pair's_order": {"agree": 2, "disagree": 0, "too_close_to_tell": 1}, "mean_difference": -0.00333, "mean_absolute_difference_as_percent_of_the_mean_size": 1.3, "mean_absolute_difference_in_changes_between_members_as_percent_of_their_mean_size": 11.1}, "rev-vdW-DF2 against r²SCAN+rVV10": {"on_each_member's_sign": {"agree": 3, "disagree": 0}, "on_each_pair's_order": {"agree": 2, "disagree": 1}, "mean_difference": -0.193, "mean_absolute_difference_as_percent_of_the_mean_size": 10.7, "mean_absolute_difference_in_changes_between_members_as_percent_of_their_mean_size": 19.0}, "RPBE against r²SCAN+rVV10": {"on_each_member's_sign": {"agree": 3, "disagree": 0}, "on_each_pair's_order": {"agree": 2, "disagree": 1}, "mean_difference": -0.243, "mean_absolute_difference_as_percent_of_the_mean_size": 13.5, "mean_absolute_difference_in_changes_between_members_as_percent_of_their_mean_size": 52.4}}}, {"quantity": "the reaction energy, in eV", "methods_and_checks": ["Plane-wave PAW DFT on slabs in the DFT code, with no zero-point terms. A learned potential proposed the structures, r²SCAN+rVV10 converged them, and any other method is a single point on those. This sort of step hasn't been checked against measurements. Where 17 of our saddles' energies from the gas were set against experiments, mostly for small molecules on silicon and metals, r²SCAN+rVV10 was off by 0.38 eV on average (70% of their mean size), and too low in 16. On the same structures the error was 0.30 eV (55%) in rev-vdW-DF2, 0.28 eV (51%) in RPBE. RPBE has no dispersion term, so can put a state that dispersion binds, as it does a large adsorbed molecule, far too high. The methods' agreement is therefore also counted without it."], "members": [{"member": "GeH₂* → Ge* + H₂(g)", "note": "Its own record lists a doubt.", "r²SCAN+rVV10": 0.45, "HSE06-D3(BJ)": 0.47, "rev-vdW-DF2": 0.18, "RPBE": 0.13}, {"member": "SiHCl* → Si* + HCl(g)", "note": "Its own record lists a doubt.", "r²SCAN+rVV10": 2.04, "HSE06-D3(BJ)": 2.0, "rev-vdW-DF2": 1.79, "RPBE": 1.59}, {"member": "SiH₂* → Si* + H₂(g)", "note": "Its own record lists a doubt.", "r²SCAN+rVV10": 1.09, "HSE06-D3(BJ)": 1.1, "rev-vdW-DF2": 0.86, "RPBE": 0.78}, {"member": "SnH₂* → Sn* + H₂(g)", "note": "Its own record lists a doubt. ", "r²SCAN+rVV10": -0.21, "HSE06-D3(BJ)": -0.23, "rev-vdW-DF2": -0.43, "RPBE": -0.47}], "agreement": {"margin": 0.03, "all methods but RPBE": {"on_each_member's_sign": {"agree": 4, "disagree": 0}, "on_each_pair's_order": {"agree": 6, "disagree": 0}}, "all methods": {"on_each_member's_sign": {"agree": 4, "disagree": 0}, "on_each_pair's_order": {"agree": 6, "disagree": 0}}, "HSE06-D3(BJ) against r²SCAN+rVV10": {"on_each_member's_sign": {"agree": 4, "disagree": 0}, "on_each_pair's_order": {"agree": 6, "disagree": 0}, "mean_difference": -0.0075, "mean_absolute_difference_as_percent_of_the_mean_size": 2.4, "mean_absolute_difference_in_changes_between_members_as_percent_of_their_mean_size": 2.8}, "rev-vdW-DF2 against r²SCAN+rVV10": {"on_each_member's_sign": {"agree": 4, "disagree": 0}, "on_each_pair's_order": {"agree": 6, "disagree": 0}, "mean_difference": -0.243, "mean_absolute_difference_as_percent_of_the_mean_size": 25.6, "mean_absolute_difference_in_changes_between_members_as_percent_of_their_mean_size": 2.3}, "RPBE against r²SCAN+rVV10": {"on_each_member's_sign": {"agree": 4, "disagree": 0}, "on_each_pair's_order": {"agree": 6, "disagree": 0}, "mean_difference": -0.335, "mean_absolute_difference_as_percent_of_the_mean_size": 35.4, "mean_absolute_difference_in_changes_between_members_as_percent_of_their_mean_size": 7.8}}}]}